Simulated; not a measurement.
{"film": "Rh", "face": "Rh(211)", "precursor": "Rh(EtCp)(chd)", "co_reactants": ["HCOOH"], "abbreviations": {"EtCpH": "1-ethylcyclopentadiene, C7H10", "EtCp": "ethylcyclopentadienyl, C7H9", "chd": "1,3-cyclohexadiene, C6H8", "C6H6": "benzene, C6H6"}, "about": "A calculated cycle of thermal atomic layer deposition (ALD), in growth on one face of the film itself, so it says nothing of nucleation on another material. Its values are calculated, and use a measurement only where they say so. The precursor and the process may never have been tried, and volatility wasn't calculated. * marks an adsorbed species, (g) a gas and (s) a solid. Formulas show which atoms are joined, and no multiple bonds.", "caveat": "In rev-vdW-DF2's tests of this slab with Cl, CO and an adatom, a finer k-mesh than the energies' moved an energy of adsorption by up to 0.02 eV (1.3%), a wider cell (where the site was the same) by 0.006 eV (0.4%), and more held layers by 0.03 eV (1.7%), where the percentages are of those energies' mean size. The clean slab has no moment in rev-vdW-DF2, but r²SCAN+rVV10 has a magnetic state that is 2 meV an atom lower, which isn't used.", "series": ["Thermal ALD on Rh(211) with HCOOH, in which the metal's precursor changes", "Thermal ALD on Rh(211) from Rh(EtCp)(chd), in which the co-reactant changes", "Thermal ALD from Rh(EtCp)(chd) and HCOOH, in which the film or its face changes"], "conditions": "Rh(EtCp)(chd) at 10 Pa for 2 s, then HCOOH at 100 Pa for 10 s, each followed by 5 s in vacuum.", "method": {"slab": "The slab was cut from the crystal at rev-vdW-DF2's lattice (a = 3.811 Å), and is 8.4 Å thick, with its lowest 50% of atoms held. It has (111) terraces three atoms wide, between (100) steps.", "dft": "Plane-wave PAW DFT in our DFT code. Each adsorbed fragment and each step was calculated alone on a slab about 11 to 14 Å wide. Learned potentials proposed poses and paths, and rev-vdW-DF2 gave the structures and the adsorbates' harmonic vibrations. r²SCAN+rVV10, optB88-vdW and RPBE are single points on those. optB88-vdW is close kin to rev-vdW-DF2, so their agreement shows little. RPBE has no dispersion, and can leave a molecule unbound on those structures, which acts as a false barrier to its landing, so its kinetics means little for bulky precursors.", "network": "The steps were listed by rule: the loss of each ligand, the scissions of small fragments, chosen transfers of H and of ligands, and the ways to volatile products. A step outside that list may be faster. A metal complex or silane that any of our cycles doses is taken only in the pose in which it lands, even where a step makes it on the face. Some have a form that is lower by 0.2 to about 2 eV, so such a step can be far too slow. A larger ligand breaks down only by the one or two routes that a rough search with the learned potential PET-MAD found easiest, and takes H in one order. That choice matters: for one Ru precursor, adding other cycles' carbon fragments cut the growth 7 to 600 times, and the precursor's own deposition thousands of times.", "rates": "Harmonic transition-state theory, on the adsorbates' own modes less a saddle's lowest, with those under 50 cm⁻¹ raised to that, and ideal gases with their full entropy. There's no tunnelling, and equivalent paths count once. Diffusion and a molecule's landing in its adsorbed state are assumed to have no barrier. An atom joins or leaves a solid, with no barrier, as a bare adatom. On a flat face a lone one usually lies well above the solid, so the last ligand may leave more easily at a real step or island. A metal atom can also do so with one of the face's O, as at a kink, and in a further run with one halogen. Either can give etching, which may or may not be real. Where DFT's layers of a compound film's own elements, or of Al or Zn, gather into islands, atoms also pass straight between those and the solids, which can speed etching as well as growth, though a step's values are a lone adatom's. Other atoms first have to leave theirs.", "simulation": "Our own mean-field rate equations, with 15 sites a nm² and nothing fitted to measurements, ran from the clean face for up to 100 cycles. Residues can go on building up for thousands, so even a growth that isn't marked as still changing may later fall, or stop. By-products never return, one with a metal, Si or B but no C or H leaves no faster than its vapour pressure in that functional allows (where it isn't also a reactant, and the calculated solids and 100 Pa of O2 can make it up; RPBE's is often many powers of ten above the others', and can give false etching), and the face keeps its structure. In a cycle, residues stay on top and block the face, and a solid that their chemical potentials favour is only noted. The precursor was also run by itself, on the steps that all its cycles on this face share, and once more with its metal's carbides, nitrides, oxides and phosphides free to grow and one atomic layer of the film within reach. Any carbon of its own can also become graphite, with no barrier, in a third such run, and in no other. In those three its own O, and its N except on a nitride, are crowded as its other fragments are. No other solid has a surface of its own, so the model can miss the growth of an oxide that ends a real window. The cycles ended sooner only where they repeated exactly, or were very slow to integrate. Any others are marked as still changing if their deposit varied by over 5% plus 0.005 atoms a nm² in the last 30, unless they swing. A swing's mean can depend on the time steps. Bare foreign adatoms that are under 1e-20 a site name no solid, unless the face also holds islands of them, or bare carbon chains.", "crowding": "A fragment's binding weakens as in DFT's layers of it, or of one with the same two or more atoms other than H, and steeply beyond the densest, which a small cell can make too sharp for a large ligand. Any other, and NH3, is raised by the layer's spreading pressure times its van der Waals footprint, and if it's volatile by at most its binding. Any attraction in DFT's layers is left out, unless single atoms gather into islands. A gas with a calculated vapour pressure counts as volatile above 1e-4 Pa, a sharp switch that can itself start or stop the growth. Only this cycle's own layers lend their curves, so another cycle on this face may crowd the same fragment differently. A molecule that may lie on top of the layer takes almost no room, so one that evaporates slowly can pile up past a layer. A metal complex's saddle is raised as its reactants are, and any other by the mean of its two sides. There are no hydrogen bonds between unlike species, so NH3 and H2O are hindered too much. In 5678 of our rev-vdW-DF2 calculations of a fragment or a saddle in a layer of another, made after this rule was chosen, the mean rise was 0.52 eV, and 0.80 eV by this rule, whose mean error was 0.50 eV (77% of the rises' mean size). 40% of those layers were of O, CO, Cl or F, and 75% on pure metals. A full layer can jam, since a step's products need their whole size in it, which can give a false lack of growth. Growth can be very sensitive to those sizes: making one residue 7% smaller cut one cycle's a hundredfold, and giving fragments that differ only in H their own sizes, in place of one, moved some onsets by over 200 K, in several functionals alike. The model also assumes that H crowds only H, that bare metal atoms crowd only each other, that a co-reactant's own O, N, halogen, Si, B, Al or Zn species crowd only each other (but for O beside a halide or oxide precursor), and that all the rest crowd each other. In DFT's layers those groups do crowd each other. The assumption stands in for a real layer's defects and for reactions on top of it, so the groups' amounts can add up to more than a real face holds. One further run has a single group. Where a layer was calculated in two cells, and its lone fragment binds more strongly in the wider one than in the narrower, that gain is left out, as is any smaller repulsion."}, "checks_against_measurements": ["This model missed our pass mark against published processes (70% of each outcome right, and temperatures within 50 K, better than guessing their median and 75% in order). So did an earlier version, whose cases guided its changes. It ran at its own doses, on flat faces, and is fitted to no case, but wasn't built blind to any. Growth counted, self-limited or not, at any temperature that the paper tried, unless one foreign solid stayed favoured. The figures are rev-vdW-DF2's. Its new cases are too few for a pass. Of 6 processes that grew the metal, it grew it in 3, but all of those are just old cases with one more dose. In 6 that grew an oxide or a nitride, it grew no metal, but nothing else either. For 7 precursors, its temperatures of decomposition were a mean 219 K from the published ones (42% of the absolute temperature; +162 K with its sign), or 120 K (23%; +40 K) if their carbon can become graphite, against 85 K for guessing their median. Many of the published ones are only upper bounds, and one is disputed. On the old cases, which are no test of the changes, it grew the metal in 19 of the 24 that did (RPBE in 4, and rev-vdW-DF2 in 2 if every adsorbate crowds every other), and wrongly in 3 of the 11 that didn't. It was off by 78 K (16%; +58 K) in 18 lowest reported temperatures of growth, against 47 K for guessing, and by 267 K (50%; +255 K) in 8 of decomposition, or 126 K (24%; +37 K) with graphite, against 86 K. Temperatures outside 50 to 650 °C count as those ends, and without graphite 9 of the 15 precursors didn't decompose below 650 °C. Most of the processes that grew the metal burn the ligands of Ru, Rh or Ir, and none confirms the model's growth from a chloride, or of a silicide or an aluminide.", "Against the tabulated enthalpies of 26 whole reactions of 12 precursors (halides, carbonyls and RuO₄), for each molecule of precursor, the mean absolute error was 1.57 eV (47% of the mean size) in rev-vdW-DF2, 1.59 (47%) in r²SCAN+rVV10, 1.94 (57%) in optB88-vdW and 1.76 (52%) in RPBE. Every one was too far uphill in every method, so the methods' spread doesn't show this error. VASP repeated three of them in all but RPBE, and was a further 0.05 to 0.36 eV uphill (2% to 13% of the error). In rev-vdW-DF2, 93 differences between them of over 0.3 eV (5.1 on average) were 15% off, and 95% had the right sign. So rev-vdW-DF2 missed our pass mark (0.5 eV and 15%). For 3 that burn two precursors' ligands, the mean absolute error was 5.53 eV (8.9% of the mean size) in rev-vdW-DF2, 4.46 (7.1%) in r²SCAN+rVV10, 5.67 (9.1%) in optB88-vdW and 4.88 (7.8%) in RPBE. So rev-vdW-DF2 missed our pass mark (the same).", "Against 15 barriers of small molecules on Ru, Rh, Ir and NiAl, derived from measurements (three are those of functionals that match molecular beams, one of them RPBE), the mean absolute error was 0.41 eV (46% of the mean size) in rev-vdW-DF2, 0.50 (55%) in r²SCAN+rVV10, 0.35 (39%) in optB88-vdW and 0.16 (18%) in RPBE. On average rev-vdW-DF2 put the 7 from the gas 0.56 eV (77%) too low, the 5 splittings on the surface 0.29 eV (31%) too low and the 3 recombinations 0.28 eV (22%) too high. In rev-vdW-DF2, 29 differences between them of over 0.2 eV (0.87 on average) were 58% off, and 86% had the right sign. So rev-vdW-DF2 missed our pass mark (0.2 eV and 25%, with differences under 50% off and 85% right in sign). RPBE met it. Trends between faces are barely tested. No measured case had a halogen, a precursor or a large ligand, or was on Mo or a silicide.", "Against 9 binding energies of H, O and small molecules on Ru, Rh and Ir, derived from measurements, the mean absolute error was 0.33 eV (29% of the mean size) in rev-vdW-DF2, 0.49 (43%) in r²SCAN+rVV10, 0.33 (29%) in optB88-vdW and 0.29 (25%) in RPBE. In rev-vdW-DF2, all of them were too strong. RPBE's error is mostly that of NH₃ and two alkanes, which it binds too weakly or not at all. In rev-vdW-DF2, 7 differences between them of over 0.2 eV (0.61 on average) were 25% off, and 100% had the right sign. So rev-vdW-DF2 missed our pass mark (0.2 eV and 25%, with differences under 50% off and 85% right in sign). Trends between faces are barely tested. No measured case had a halogen, a precursor or a large ligand, or was on Mo or a compound."], "this_network": {"fragments": 93, "steps": {"with a saddle": 127, "with no saddle on their lowest proposed path": 1, "with an estimated top": 1}, "layers": 13}, "how_steps_are_given": "Each functional's list is the reaction energy and the barrier (electronic, in eV), and log10 of the rate constant per second at 200, 300 and 400 °C. All are for the bare face, and count from reactants that lie apart, so crowding changes them. A rate is the constant times each reactant's coverage, and a landing's is for one site at its dose's pressure. The bonds and the prefactor are rev-vdW-DF2's, and the prefactor goes with the electronic barrier at 300 °C. The lists of fastest steps rank only scissions, chosen transfers and desorption, and not additions or most other reverse steps, which may be faster.", "cycle": {"simulation": "rev-vdW-DF2's at 400 °C", "outcome": "self-limited growth", "its last cycle's balance for each Rh atom, to two figures, without traces but with side reactions, which an endless supply of gas can make huge": "Rh(EtCp)(chd)(g) + 86000 HCOOH(g) → Rh(s) + 0.067 cyclo[C(CHCH3)CHCHCHCH](g) + 0.091 chd(g) + 0.34 C6H6(g) + 24000 CO2(g) + 62000 CO(g) + 24000 H2(g) + 62000 H2O(g)", "route": "One closed route along that cycle's net flows, for one unit of Rh. Others run beside it, so its net reaction needn't be the balance.", "net": {"reaction": "Rh(EtCp)(chd)(g) + 26 HCOOH(g) → Rh(s) + 39 CO(g) + 43/2 H2(g) + 13 H2O(g)", "electronic energy, and free energy at 200, 300 and 400 °C with each gas at 1 bar, in eV": {"rev-vdW-DF2": [42.44, 4.28, -2.3, -8.9], "r²SCAN+rVV10": [45.76, 7.6, 1.02, -5.58], "optB88-vdW": [39.37, 1.2, -5.38, -11.97], "RPBE": [35.03, -3.14, -9.72, -16.31]}, "agreement": "The functionals disagree on the sign at 300 °C, where they differ by up to 10.74 eV, or 233% of its mean size.", "by_other_methods": {"about": "Enthalpy at 298 K, partly from measurement. The gases and the solid's free atoms are in each method, in Gaussians, with rev-vdW-DF2's vibrations. The atoms condense by their elements' measured enthalpies of sublimation (CRC Handbook, 2000), and a compound forms from its elements in rev-vdW-DF2. It has no spin–orbit coupling, whose lowering of a heavy atom would put deposition further downhill. No rate or simulation uses it. Against the tabulated enthalpies of 12 reductions of gaseous halides and oxides by H₂, the mean absolute error was 0.46 eV (20% of the mean size) in ωB97M-V, 0.55 (23%) in ωB97M(2) and 0.35 (15%) in CCSD(T). So ωB97M-V missed our pass mark (0.5 eV and 15%). On the 26 reactions by which the slabs' methods were checked, the mean absolute error was 0.72 eV (21% of the mean size) in ωB97M-V, 0.85 (25%) in ωB97M(2) and 0.32 (9.4%) in CCSD(T). On the 3 that burn ligands, the mean absolute error was 1.68 eV (2.7% of the mean size) in ωB97M-V, 1.68 (2.7%) in ωB97M(2) and 0.32 (2.1%) in CCSD(T) (on the 1 that gave a value). No scored case had Rh or Ir.", "enthalpy_at_25_°C_eV": {"CCSD(T)": 21.67, "ωB97M-V": 24.56, "ωB97M(2)": 23.88}}}, "doses": [{"dose": "Rh(EtCp)(chd)", "sum": "Rh(EtCp)(chd)(g) → Rh(s) + 13/5 CCHCHCC* + 59/10 H2(g)", "steps": [{"step": "Rh(EtCp)(chd)(g) → Rh(EtCp)(chd)*", "rev-vdW-DF2": [-3.63, 0.0, 3.7, 3.6, 3.6], "r²SCAN+rVV10": [-4.24, 0.0, 3.7, 3.6, 3.6], "optB88-vdW": [-3.56, 0.0, 3.7, 3.6, 3.6], "RPBE": [-0.45, 0.0, 3.6, 2.6, 2.0]}, {"step": "Rh(EtCp)(chd)* → Rh(EtCp)* + chd*", "note": "Its top is the highest of several saddles.", "rev-vdW-DF2": [-1.78, 0.13, 12.4, 12.6, 12.8], "r²SCAN+rVV10": [-1.86, 0.15, 12.2, 12.5, 12.7], "optB88-vdW": [-1.83, 0.06, 13.0, 13.1, 13.1], "RPBE": [-2.2, 0.04, 13.0, 13.1, 13.1], "bonds_at_the_saddle": "Rh–C 2.62 Å", "log10_prefactor": 13.8}, {"step": "Rh(EtCp)* → Rh(cyclo[C(CHCH3)CHCHCHCH])* + H*", "rev-vdW-DF2": [-0.35, 0.57, 8.2, 9.1, 9.7], "r²SCAN+rVV10": [-0.44, 0.57, 8.2, 9.0, 9.6], "optB88-vdW": [-0.27, 0.65, 7.4, 8.3, 9.1], "RPBE": [-0.13, 0.58, 8.1, 8.9, 9.6], "bonds_at_the_saddle": "C–H 1.43 Å", "log10_prefactor": 14.0}, {"step": "Rh(cyclo[C(CHCH3)CHCHCHCH])* → Rh* + cyclo[C(CHCH3)CHCHCHCH]*", "rev-vdW-DF2": [0.1, 0.47, 8.1, 9.0, 9.6], "r²SCAN+rVV10": [0.11, 0.48, 8.1, 8.9, 9.5], "optB88-vdW": [0.07, 0.46, 8.3, 9.1, 9.7], "RPBE": [0.23, 0.53, 7.5, 8.5, 9.1], "bonds_at_the_saddle": "Rh–C 2.89 Å", "log10_prefactor": 13.2}, {"step": "cyclo[C(CHCH3)CHCHCHCH]* → cyclo[C(CHCH2)CHCHCHCH]* + H*", "rev-vdW-DF2": [-0.35, 0.35, 9.9, 10.3, 10.7], "r²SCAN+rVV10": [-0.42, 0.31, 10.3, 10.7, 11.0], "optB88-vdW": [-0.28, 0.47, 8.6, 9.3, 9.8], "RPBE": [-0.34, 0.44, 9.0, 9.6, 10.0], "bonds_at_the_saddle": "C–H 1.37 Å", "log10_prefactor": 13.4}, {"step": "cyclo[C(CHCH2)CHCHCHCH]* → cyclo[C(CHCH)CHCHCHCH]* + H*", "rev-vdW-DF2": [0.24, 0.75, 6.3, 7.5, 8.3], "r²SCAN+rVV10": [0.16, 0.74, 6.3, 7.5, 8.3], "optB88-vdW": [0.36, 0.85, 5.2, 6.5, 7.5], "RPBE": [0.54, 0.96, 4.0, 5.5, 6.6], "bonds_at_the_saddle": "C–H 1.64 Å", "log10_prefactor": 14.0}, {"step": "cyclo[C(CHCH)CHCHCHCH]* → cyclo[C(CHCH)CCHCHCH]* + H*", "rev-vdW-DF2": [-0.11, 0.56, 9.0, 9.8, 10.3], "r²SCAN+rVV10": [-0.25, 0.49, 9.7, 10.4, 10.8], "optB88-vdW": [0.03, 0.7, 7.4, 8.5, 9.2], "RPBE": [0.29, 0.95, 4.8, 6.3, 7.4], "bonds_at_the_saddle": "C–H 1.58 Å", "log10_prefactor": 14.7}, {"step": "chd* → cyclo[CH2CHCHCHCHCH]* + H*", "rev-vdW-DF2": [-0.32, 0.42, 9.5, 10.1, 10.5], "r²SCAN+rVV10": [-0.4, 0.4, 9.8, 10.3, 10.6], "optB88-vdW": [-0.24, 0.52, 8.5, 9.2, 9.7], "RPBE": [-0.09, 0.6, 7.6, 8.5, 9.1], "bonds_at_the_saddle": "C–H 1.46 Å", "log10_prefactor": 13.8}, {"step": "cyclo[C(CHCH)CCHCHCH]* → cyclo[C(CHC)CCHCHCH]* + H*", "rev-vdW-DF2": [-0.07, 0.6, 7.8, 8.8, 9.5], "r²SCAN+rVV10": [-0.16, 0.6, 7.9, 8.8, 9.5], "optB88-vdW": [-0.02, 0.67, 7.1, 8.2, 8.9], "RPBE": [-0.14, 0.54, 8.5, 9.3, 9.9], "bonds_at_the_saddle": "C–H 1.60 Å", "log10_prefactor": 14.0}, {"step": "cyclo[CH2CHCHCHCHCH]* → C6H6* + H*", "rev-vdW-DF2": [-0.6, 0.38, 10.1, 10.6, 11.0], "r²SCAN+rVV10": [-0.7, 0.34, 10.5, 10.9, 11.3], "optB88-vdW": [-0.55, 0.46, 9.2, 9.8, 10.3], "RPBE": [-0.49, 0.5, 8.7, 9.5, 10.1], "bonds_at_the_saddle": "C–H 1.44 Å", "log10_prefactor": 13.9}, {"step": "cyclo[C(CHC)CCHCHCH]* → cyclo[C(CHC)CCCHCH]* + H*", "rev-vdW-DF2": [0.11, 0.68, 7.3, 8.3, 9.1], "r²SCAN+rVV10": [0.11, 0.73, 6.8, 7.9, 8.7], "optB88-vdW": [0.16, 0.75, 6.5, 7.7, 8.5], "RPBE": [0.15, 0.73, 6.7, 7.9, 8.7], "bonds_at_the_saddle": "C–H 1.57 Å", "log10_prefactor": 14.3}, {"step": "C6H6* → cyclo[CCHCHCHCHCH]* + H*", "rev-vdW-DF2": [0.23, 0.89, 5.6, 7.0, 8.0], "r²SCAN+rVV10": [0.06, 0.78, 6.8, 7.9, 8.8], "optB88-vdW": [0.37, 1.05, 3.9, 5.6, 6.8], "RPBE": [0.63, 1.29, 1.4, 3.5, 5.0], "bonds_at_the_saddle": "C–H 1.58 Å", "log10_prefactor": 14.8}, {"step": "cyclo[C(CHC)CCCHCH]* → CCHCHC(C)CHC*", "rev-vdW-DF2": [-0.38, 0.5, 8.5, 9.3, 9.9], "r²SCAN+rVV10": [-0.46, 0.55, 8.0, 8.9, 9.5], "optB88-vdW": [-0.39, 0.56, 7.9, 8.8, 9.5], "RPBE": [-0.37, 0.55, 8.0, 8.9, 9.5], "bonds_at_the_saddle": "C–C 1.86 Å", "log10_prefactor": 13.7}, {"step": "CCHCHC(C)CHC* → CCHCHCC* + CHC*", "rev-vdW-DF2": [-0.45, 1.13, 2.1, 4.1, 5.5], "r²SCAN+rVV10": [-0.55, 1.18, 1.5, 3.6, 5.1], "optB88-vdW": [-0.35, 1.21, 1.1, 3.3, 4.8], "RPBE": [-0.42, 1.2, 1.3, 3.4, 4.9], "bonds_at_the_saddle": "C–C 2.04 Å", "log10_prefactor": 14.0}, {"step": "cyclo[CCHCHCHCHCH]* → cyclo[CCCHCHCHCH]* + H*", "rev-vdW-DF2": [0.13, 0.75, 6.4, 7.6, 8.4], "r²SCAN+rVV10": [0.21, 0.81, 5.8, 7.1, 8.0], "optB88-vdW": [0.15, 0.81, 5.8, 7.1, 8.0], "RPBE": [0.03, 0.79, 6.0, 7.3, 8.1], "bonds_at_the_saddle": "C–H 1.59 Å", "log10_prefactor": 14.2}, {"step": "cyclo[CCCHCHCHCH]* → cyclo[CCCCHCHCH]* + H*", "rev-vdW-DF2": [0.3, 0.93, 4.8, 6.3, 7.4], "r²SCAN+rVV10": [0.26, 0.91, 5.1, 6.6, 7.6], "optB88-vdW": [0.26, 1.0, 4.1, 5.7, 6.9], "RPBE": [0.07, 1.04, 3.7, 5.4, 6.6], "bonds_at_the_saddle": "C–H 1.70 Å", "log10_prefactor": 14.5}, {"step": "cyclo[CCCCHCHCH]* → CCHCHCHCC*", "rev-vdW-DF2": [-0.63, 0.52, 7.7, 8.6, 9.2], "r²SCAN+rVV10": [-0.79, 0.48, 8.1, 8.9, 9.5], "optB88-vdW": [-0.44, 0.64, 6.4, 7.5, 8.3], "RPBE": [-0.25, 0.76, 5.2, 6.5, 7.4], "bonds_at_the_saddle": "C–C 1.87 Å", "log10_prefactor": 13.2}, {"step": "CCHCHCHCC* → CCHCHCHC* + C*", "rev-vdW-DF2": [-0.65, 1.23, 0.7, 2.9, 4.5], "r²SCAN+rVV10": [-0.75, 1.29, 0.1, 2.5, 4.1], "optB88-vdW": [-0.59, 1.25, 0.5, 2.8, 4.4], "RPBE": [-0.55, 1.14, 1.6, 3.7, 5.2], "bonds_at_the_saddle": "C–C 1.97 Å", "log10_prefactor": 13.8}, {"step": "CCHCHCHC* → CHCHC* + CHC*", "rev-vdW-DF2": [-0.08, 1.17, 1.4, 3.5, 5.0], "r²SCAN+rVV10": [-0.24, 1.15, 1.6, 3.7, 5.1], "optB88-vdW": [-0.01, 1.24, 0.7, 2.9, 4.4], "RPBE": [-0.09, 1.22, 0.9, 3.0, 4.6], "bonds_at_the_saddle": "C–C 2.01 Å", "log10_prefactor": 13.8}, {"step": "CHCHC* → CCHC* + H*", "rev-vdW-DF2": [0.36, 0.97, 4.5, 6.1, 7.2], "r²SCAN+rVV10": [0.32, 0.97, 4.5, 6.1, 7.2], "optB88-vdW": [0.46, 1.09, 3.3, 5.1, 6.4], "RPBE": [0.5, 1.13, 2.9, 4.8, 6.1], "bonds_at_the_saddle": "C–H 1.56 Å", "log10_prefactor": 14.7}, {"step": "CHC* → C2* + H*", "times": "7/5", "rev-vdW-DF2": [0.39, 1.05, 3.4, 5.1, 6.4], "r²SCAN+rVV10": [0.32, 1.05, 3.4, 5.2, 6.4], "optB88-vdW": [0.44, 1.11, 2.7, 4.6, 5.9], "RPBE": [0.48, 1.13, 2.5, 4.5, 5.8], "bonds_at_the_saddle": "C–H 1.56 Å", "log10_prefactor": 14.4}, {"step": "C2* → 2 C*", "times": "7/5", "rev-vdW-DF2": [-0.57, 1.45, -1.9, 0.8, 2.6], "r²SCAN+rVV10": [-0.72, 1.53, -2.7, 0.1, 2.0], "optB88-vdW": [-0.42, 1.48, -2.2, 0.5, 2.3], "RPBE": [-0.5, 1.4, -1.4, 1.2, 2.9], "bonds_at_the_saddle": "C–C 1.93 Å", "log10_prefactor": 13.5}, {"step": "CHC* + C* → CCHC*", "times": "3/5", "rev-vdW-DF2": [0.89, 1.95, -7.6, -3.9, -1.4], "r²SCAN+rVV10": [1.07, 2.07, -8.8, -5.0, -2.3], "optB88-vdW": [0.8, 2.01, -8.2, -4.4, -1.8], "RPBE": [0.83, 1.99, -8.0, -4.3, -1.7], "bonds_at_the_saddle": "C–C 1.80 Å", "log10_prefactor": 13.2}, {"step": "CCHC* + C* → CCHCC*", "times": "8/5", "rev-vdW-DF2": [0.58, 1.49, -2.5, 0.2, 2.2], "r²SCAN+rVV10": [0.74, 1.67, -4.4, -1.3, 0.8], "optB88-vdW": [0.57, 1.51, -2.7, 0.1, 2.0], "RPBE": [0.64, 1.52, -2.8, 0.0, 2.0], "bonds_at_the_saddle": "C–C 1.96 Å", "log10_prefactor": 13.3}, {"step": "CCHCC* + H* → CCHCHC*", "times": "8/5", "rev-vdW-DF2": [-0.57, 0.58, 6.7, 7.8, 8.6], "r²SCAN+rVV10": [-0.58, 0.64, 6.1, 7.3, 8.2], "optB88-vdW": [-0.7, 0.6, 6.5, 7.7, 8.5], "RPBE": [-0.71, 0.6, 6.6, 7.7, 8.5], "bonds_at_the_saddle": "C–H 1.64 Å", "log10_prefactor": 13.0}, {"step": "CCHCHC* + C* → CCHCHCC*", "times": "8/5", "rev-vdW-DF2": [0.3, 1.61, -3.7, -0.7, 1.4], "r²SCAN+rVV10": [0.46, 1.79, -5.6, -2.3, 0.0], "optB88-vdW": [0.18, 1.58, -3.4, -0.5, 1.6], "RPBE": [0.21, 1.61, -3.7, -0.7, 1.4], "bonds_at_the_saddle": "C–C 2.03 Å", "log10_prefactor": 13.4}, {"step": "2 H* → H2*, with no saddle by assumption", "times": "59/10", "note": "Many starts of H2* fell apart as they relaxed on the learned potential PET-MAD, so the simulation lets it split and rejoin with no saddle, beside any path that has one. DFT didn't test that.", "reaction_energy_eV": {"rev-vdW-DF2": 0.54, "r²SCAN+rVV10": 0.6, "optB88-vdW": 0.52, "RPBE": 0.48}}, {"step": "H2* → H2(g)", "times": "59/10", "rev-vdW-DF2": [0.59, 0.59, 8.3, 9.3, 10.0], "r²SCAN+rVV10": [0.75, 0.75, 6.5, 7.8, 8.7], "optB88-vdW": [0.52, 0.52, 9.0, 9.8, 10.4], "RPBE": [0.38, 0.38, 10.5, 11.1, 11.5], "log10_prefactor": 14.4}, {"step": "Rh* → Rh(s)", "reaction_energy_eV": {"rev-vdW-DF2": -0.4, "r²SCAN+rVV10": -0.39, "optB88-vdW": -0.38, "RPBE": -0.34}}]}, {"dose": "HCOOH", "sum": "13/5 CCHCHCC* + 26 HCOOH(g) → 39 CO(g) + 78/5 H2(g) + 13 H2O(g)", "steps": [{"step": "CCHCHCC* → CCHCHC* + C*", "times": "13/5", "rev-vdW-DF2": [-0.3, 1.31, -0.2, 2.2, 3.9], "r²SCAN+rVV10": [-0.46, 1.33, -0.4, 2.0, 3.7], "optB88-vdW": [-0.18, 1.4, -1.1, 1.4, 3.2], "RPBE": [-0.21, 1.4, -1.1, 1.4, 3.2], "bonds_at_the_saddle": "C–C 2.03 Å", "log10_prefactor": 13.7}, {"step": "CCHCHC* → CCHCC* + H*", "times": "13/5", "rev-vdW-DF2": [0.57, 1.16, 3.1, 5.0, 6.3], "r²SCAN+rVV10": [0.58, 1.22, 2.5, 4.5, 5.9], "optB88-vdW": [0.7, 1.3, 1.6, 3.7, 5.2], "RPBE": [0.71, 1.31, 1.5, 3.6, 5.2], "bonds_at_the_saddle": "C–H 1.64 Å", "log10_prefactor": 15.2}, {"step": "HCOOH(g) → HCOOH*", "times": "26", "rev-vdW-DF2": [-1.0, 0.0, 5.1, 5.0, 5.0], "r²SCAN+rVV10": [-1.19, 0.0, 5.1, 5.0, 5.0], "optB88-vdW": [-1.03, 0.0, 5.1, 5.0, 5.0], "RPBE": [-0.38, 0.0, 5.1, 4.9, 4.6]}, {"step": "CCHCC* → CCHC* + C*", "times": "13/5", "rev-vdW-DF2": [-0.58, 0.91, 3.8, 5.4, 6.6], "r²SCAN+rVV10": [-0.74, 0.92, 3.6, 5.3, 6.5], "optB88-vdW": [-0.57, 0.94, 3.4, 5.2, 6.4], "RPBE": [-0.64, 0.88, 4.0, 5.7, 6.8], "bonds_at_the_saddle": "C–C 1.96 Å", "log10_prefactor": 13.4}, {"step": "HCOOH* → COOH* + H*", "times": "26", "rev-vdW-DF2": [-0.56, 0.16, 11.6, 11.7, 11.8], "r²SCAN+rVV10": [-0.69, 0.08, 12.4, 12.3, 12.3], "optB88-vdW": [-0.51, 0.23, 10.8, 11.0, 11.2], "RPBE": [-0.49, 0.25, 10.6, 10.9, 11.1], "bonds_at_the_saddle": "C–H 1.37 Å", "log10_prefactor": 13.1}, {"step": "CCHC* → CHC* + C*", "times": "13/5", "rev-vdW-DF2": [-0.89, 1.06, 2.3, 4.2, 5.6], "r²SCAN+rVV10": [-1.07, 1.0, 3.0, 4.8, 6.0], "optB88-vdW": [-0.8, 1.21, 0.8, 2.9, 4.5], "RPBE": [-0.83, 1.16, 1.3, 3.4, 4.9], "bonds_at_the_saddle": "C–C 1.80 Å", "log10_prefactor": 13.6}, {"step": "COOH* → CO* + OH*", "times": "26", "rev-vdW-DF2": [-0.97, 0.51, 8.6, 9.5, 10.2], "r²SCAN+rVV10": [-1.05, 0.56, 8.1, 9.1, 9.8], "optB88-vdW": [-0.99, 0.46, 9.1, 9.9, 10.5], "RPBE": [-0.92, 0.47, 9.0, 9.9, 10.4], "bonds_at_the_saddle": "C–O 1.74 Å", "log10_prefactor": 14.0}, {"step": "CHC* → CH* + C*", "times": "13/5", "rev-vdW-DF2": [-0.02, 1.45, -1.7, 0.9, 2.8], "r²SCAN+rVV10": [-0.16, 1.52, -2.4, 0.3, 2.3], "optB88-vdW": [0.11, 1.52, -2.4, 0.3, 2.3], "RPBE": [0.09, 1.49, -2.1, 0.6, 2.5], "bonds_at_the_saddle": "C–C 1.91 Å", "log10_prefactor": 13.7}, {"step": "CH* → C* + H*", "times": "13/5", "rev-vdW-DF2": [-0.16, 0.72, 6.8, 7.9, 8.7], "r²SCAN+rVV10": [-0.24, 0.72, 6.8, 7.9, 8.7], "optB88-vdW": [-0.09, 0.81, 5.8, 7.1, 8.0], "RPBE": [-0.11, 0.77, 6.2, 7.5, 8.3], "bonds_at_the_saddle": "C–H 1.37 Å", "log10_prefactor": 14.2}, {"step": "2 OH* → H2O* + O*", "times": "13", "rev-vdW-DF2": [0.6, 0.68, 6.3, 7.4, 8.1], "r²SCAN+rVV10": [0.72, 0.75, 5.6, 6.7, 7.6], "optB88-vdW": [0.62, 0.68, 6.3, 7.3, 8.1], "RPBE": [0.54, 0.8, 5.0, 6.3, 7.2], "bonds_at_the_saddle": "O–H 1.30 Å, H–O 1.16 Å", "log10_prefactor": 13.3}, {"step": "H2O* → H2O(g)", "times": "13", "rev-vdW-DF2": [0.65, 0.65, 8.3, 9.4, 10.0], "r²SCAN+rVV10": [0.8, 0.8, 6.8, 8.1, 8.9], "optB88-vdW": [0.65, 0.65, 8.3, 9.3, 10.0], "RPBE": [0.23, 0.23, 12.8, 13.0, 13.1], "log10_prefactor": 15.1}, {"step": "C* + O* → CO*", "times": "13", "rev-vdW-DF2": [-0.45, 1.25, -0.7, 1.6, 3.3], "r²SCAN+rVV10": [-0.34, 1.33, -1.5, 1.0, 2.7], "optB88-vdW": [-0.59, 1.19, 0.0, 2.2, 3.7], "RPBE": [-0.75, 1.32, -1.4, 1.0, 2.8], "bonds_at_the_saddle": "C–O 2.04 Å", "log10_prefactor": 12.7}, {"step": "CO* → CO(g)", "times": "39", "rev-vdW-DF2": [2.17, 2.17, -6.7, -2.8, -0.1], "r²SCAN+rVV10": [2.37, 2.37, -8.8, -4.5, -1.6], "optB88-vdW": [2.11, 2.11, -6.1, -2.3, 0.3], "RPBE": [1.76, 1.76, -2.3, 0.9, 3.0], "log10_prefactor": 16.3}, {"step": "2 H* → H2*", "times": "78/5", "rev-vdW-DF2": [0.54, 0.55, 7.6, 8.7, 9.6], "r²SCAN+rVV10": [0.6, 0.6, 6.9, 8.2, 9.1], "optB88-vdW": [0.52, 0.55, 7.7, 8.9, 9.6], "RPBE": [0.48, 0.5, 8.2, 9.3, 10.0], "bonds_at_the_saddle": "H–H 1.06 Å", "log10_prefactor": 13.5}, {"step": "H2* → H2(g)", "times": "78/5", "values": "as above"}]}]}, "competing_reactions": {"fastest_steps_of_each_reactant_and_ligand": {"Rh(EtCp)(chd)*": [{"step": "Rh(EtCp)(chd)* → Rh(EtCp)* + chd*", "values": "as above"}, {"step": "Rh(EtCp)(chd)* → Rh(chd)* + (EtCp)*", "note": "Its top is the highest of several saddles.", "rev-vdW-DF2": [-1.62, 0.17, 11.6, 11.9, 12.1], "r²SCAN+rVV10": [-1.68, 0.18, 11.5, 11.8, 12.0], "optB88-vdW": [-1.65, 0.09, 12.5, 12.6, 12.7], "RPBE": [-1.93, 0.08, 12.6, 12.7, 12.8], "bonds_at_the_saddle": "Rh–C 2.35 Å", "log10_prefactor": 13.4}, {"step": "Rh(EtCp)(chd)* → Rh(cyclo[CH2CHCHCHCHCH])(EtCp)* + H*", "note": "In DFT further bonds parted beyond its top.", "rev-vdW-DF2": [-1.68, 0.55, 8.8, 9.6, 10.2], "r²SCAN+rVV10": [-1.86, 0.56, 8.7, 9.5, 10.1], "optB88-vdW": [-1.62, 0.63, 7.9, 8.8, 9.5], "RPBE": [-1.75, 0.62, 8.0, 8.9, 9.6], "bonds_at_the_saddle": "C–H 1.51 Å", "log10_prefactor": 14.4}, {"step": "Rh(EtCp)(chd)* → Rh(EtCp)(chd)(g)", "rev-vdW-DF2": [3.63, 3.63, -20.8, -13.9, -9.1], "r²SCAN+rVV10": [4.24, 4.24, -27.3, -19.2, -13.6], "optB88-vdW": [3.56, 3.56, -20.1, -13.3, -8.6], "RPBE": [0.45, 0.45, 13.0, 13.1, 13.1], "log10_prefactor": 18.0}], "HCOOH*": [{"step": "HCOOH* → COOH* + H*", "values": "as above"}, {"step": "HCOOH* → HCOO* + H*", "rev-vdW-DF2": [-0.83, 0.37, 10.5, 10.9, 11.1], "r²SCAN+rVV10": [-0.97, 0.32, 11.0, 11.3, 11.5], "optB88-vdW": [-0.83, 0.38, 10.4, 10.8, 11.1], "RPBE": [-0.75, 0.57, 8.4, 9.1, 9.7], "bonds_at_the_saddle": "O–H 1.40 Å", "log10_prefactor": 14.1}, {"step": "HCOOH* → HCOOH(g)", "rev-vdW-DF2": [1.0, 1.0, 6.0, 7.8, 8.9], "r²SCAN+rVV10": [1.19, 1.19, 3.9, 6.0, 7.5], "optB88-vdW": [1.03, 1.03, 5.7, 7.5, 8.7], "RPBE": [0.38, 0.38, 12.6, 13.1, 13.1], "log10_prefactor": 16.5}], "(EtCp)*": [{"step": "(EtCp)* → cyclo[C(CHCH3)CHCHCHCH]* + H*", "rev-vdW-DF2": [-0.36, 0.36, 10.0, 10.5, 10.8], "r²SCAN+rVV10": [-0.47, 0.31, 10.5, 10.9, 11.2], "optB88-vdW": [-0.31, 0.44, 9.1, 9.8, 10.2], "RPBE": [-0.02, 0.5, 8.5, 9.3, 9.8], "bonds_at_the_saddle": "C–H 1.42 Å", "log10_prefactor": 13.6}], "chd*": [{"step": "chd* → cyclo[CH2CHCHCHCHCH]* + H*", "values": "as above"}, {"step": "chd* → chd(g)", "rev-vdW-DF2": [2.94, 2.94, -13.0, -7.6, -3.9], "r²SCAN+rVV10": [3.33, 3.33, -17.1, -11.1, -6.8], "optB88-vdW": [2.88, 2.88, -12.4, -7.2, -3.5], "RPBE": [1.52, 1.52, 2.1, 4.8, 6.7], "log10_prefactor": 18.2}]}, "the_precursor_alone": {"about": "One dose and purge of the precursor on the clean face at 400 °C, in rev-vdW-DF2's simulation.", "gases_given_off_less_taken_up_per_nm2": {"H2(g)": 9.4, "Rh(EtCp)(chd)(g)": -1.9, "C6H6(g)": 0.62, "chd(g)": 0.16, "cyclo[C(CHCH3)CHCHCHCH](g)": 0.13}, "left_on_each_nm2": {"CCHCHCC*": 3.3, "C*": 0.63, "CCHCC*": 0.26, "CCHC*": 0.17, "C2*": 0.14}, "one_of_its_routes": "Rh(EtCp)(chd)(g) → Rh(s) + C6H6(g) + 7/5 CCHCHCC* + 41/10 H2(g)", "steps": [{"step": "Rh(EtCp)(chd)(g) → Rh(EtCp)(chd)*", "values": "as above"}, {"step": "Rh(EtCp)(chd)* → Rh(EtCp)* + chd*", "values": "as above"}, {"step": "Rh(EtCp)* → Rh(cyclo[C(CHCH3)CHCHCHCH])* + H*", "values": "as above"}, {"step": "Rh(cyclo[C(CHCH3)CHCHCHCH])* → Rh* + cyclo[C(CHCH3)CHCHCHCH]*", "values": "as above"}, {"step": "cyclo[C(CHCH3)CHCHCHCH]* → cyclo[C(CHCH2)CHCHCHCH]* + H*", "values": "as above"}, {"step": "cyclo[C(CHCH2)CHCHCHCH]* → cyclo[C(CHCH)CHCHCHCH]* + H*", "values": "as above"}, {"step": "cyclo[C(CHCH)CHCHCHCH]* → cyclo[C(CHCH)CCHCHCH]* + H*", "values": "as above"}, {"step": "chd* → cyclo[CH2CHCHCHCHCH]* + H*", "values": "as above"}, {"step": "cyclo[C(CHCH)CCHCHCH]* → cyclo[C(CHC)CCHCHCH]* + H*", "values": "as above"}, {"step": "cyclo[CH2CHCHCHCHCH]* → C6H6* + H*", "values": "as above"}, {"step": "cyclo[C(CHC)CCHCHCH]* → cyclo[C(CHC)CCCHCH]* + H*", "values": "as above"}, {"step": "cyclo[C(CHC)CCCHCH]* → CCHCHC(C)CHC*", "values": "as above"}, {"step": "CCHCHC(C)CHC* → CCHCHCC* + CHC*", "values": "as above"}, {"step": "C6H6* → C6H6(g)", "rev-vdW-DF2": [2.54, 2.54, -9.5, -4.9, -1.7], "r²SCAN+rVV10": [2.94, 2.94, -13.8, -8.4, -4.6], "optB88-vdW": [2.4, 2.4, -8.0, -3.7, -0.6], "RPBE": [0.98, 0.98, 7.2, 8.9, 10.1], "log10_prefactor": 17.5}, {"step": "CHC* → C2* + H*", "times": "3/5", "values": "as above"}, {"step": "C2* → 2 C*", "times": "3/5", "values": "as above"}, {"step": "CHC* + C* → CCHC*", "times": "2/5", "values": "as above"}, {"step": "CCHC* + C* → CCHCC*", "times": "2/5", "values": "as above"}, {"step": "CCHCC* + H* → CCHCHC*", "times": "2/5", "values": "as above"}, {"step": "CCHCHC* + C* → CCHCHCC*", "times": "2/5", "values": "as above"}, {"step": "2 H* → H2*, with no saddle by assumption", "times": "41/10", "values": "as above"}, {"step": "H2* → H2(g)", "times": "41/10", "values": "as above"}, {"step": "Rh* → Rh(s)", "values": "as above"}]}, "by_thermodynamics": {"about": "Each reactant's most favourable overall reaction by itself or with the film, whatever its rate, among the calculated solids and this network's gases, by rev-vdW-DF2's free energy at 300 °C.", "Rh(EtCp)(chd)": {"reaction": "Rh(EtCp)(chd)(g) → Rh(s) + 35/4 C(s) + 17/4 CH4(g)", "electronic energy, and free energy at 200, 300 and 400 °C with each gas at 1 bar, in eV": {"rev-vdW-DF2": [-5.1, -7.24, -7.64, -8.02], "r²SCAN+rVV10": [-5.25, -7.4, -7.79, -8.17], "optB88-vdW": [-5.29, -7.44, -7.83, -8.21], "RPBE": [-4.25, -6.39, -6.79, -7.17]}, "agreement": "The functionals agree on the sign at 300 °C, where they differ by up to 1.04 eV, or 14% of its mean size."}, "HCOOH": {"reaction": "HCOOH(g) → 3/4 CO2(g) + 1/4 CH4(g) + 1/2 H2O(g)", "electronic energy, and free energy at 200, 300 and 400 °C with each gas at 1 bar, in eV": {"rev-vdW-DF2": [-0.48, -0.78, -0.84, -0.9], "r²SCAN+rVV10": [-0.51, -0.81, -0.87, -0.93], "optB88-vdW": [-0.5, -0.8, -0.86, -0.92], "RPBE": [-0.62, -0.92, -0.98, -1.04]}, "agreement": "The functionals agree on the sign at 300 °C, where they differ by up to 0.14 eV, or 16% of its mean size."}}, "decomposition_in_the_gas": {"method": "Single points in Gaussian bases in our DFT code, on PBE0-D3(BJ) structures, for the single steps that a search with the learned potential OrbMol-v2 found likeliest. Saddles have transition-state theory's rates, and bonds that break without one a ceiling, from rejoining at every collision. The rates are for 10 Pa of the vapour in 100 Pa of N2, and are forward ones alone, so less is lost where the products rejoin. Surfaces, chains and routes of several steps aren't counted, and can be far faster. Against 5 measured rates of silanes' and aluminium alkyls' eliminations at high pressure, the rates were off by a mean factor of 18.1 in ωB97M-V, 19.8 in PBE0-D3(BJ) and 86.0 in r²SCAN-D4. As free-energy barriers, in ωB97M-V, 8 differences between them of over 0.2 eV (0.68 on average) were 29% off, and 100% had the right sign. So ωB97M-V missed our pass mark (tenfold, with differences under 50% off and 85% right in sign). No transition metal's rate was checked, nor the slowing at low pressure. These rates aren't in the simulation.", "Rh(EtCp)(chd)": {"fastest_at_400_°C": "Rh(EtCp)(chd) → Rh(EtCp) + chd", "doubts": ["A cyclic diene can pass its hydrogens to the metal and on to another ligand, or lose them as H2, in several steps, which the total lacks.", "Some of these results are doubtful; see the notes after them."], "log10 of a ceiling on the calculated channels' forward rate per second at 200, 300 and 400 °C": {"ωB97M-V": [-13.1, -7.1, -2.9], "PBE0-D3(BJ)": [-15.3, -8.9, -4.4], "r²SCAN-D4": [-17.5, -10.7, -6.0], "ωB97M(2)": [-20.3, -13.0, -7.9], "CCSD(T)": [-18.8, -11.8, -6.9]}, "notes_on_the_results": {"doubts": ["The fastest channel, Rh(EtCp)(chd) → Rh(EtCp) + chd, needs a change of spin, so its real rate may be lower by many powers of ten.", "ωB97M-V's energy of Rh(EtCp)(chd) → Rh(EtCp) + chd is 52 kJ/mol below CCSD(T)'s 373 (both electronic), so the main value is unsure."]}}, "HCOOH": {"fastest_at_400_°C": "HCOOH → H2O + CO", "log10 of the calculated channels' forward rate per second at 200, 300 and 400 °C": {"ωB97M-V": [-18.4, -13.1, -9.4], "PBE0-D3(BJ)": [-18.0, -12.8, -9.1], "r²SCAN-D4": [-16.7, -11.7, -8.2], "ωB97M(2)": [-18.3, -13.0, -9.3], "CCSD(T)": [-18.4, -13.1, -9.3]}}}}, "simulated_growth": {"about": "Simulated every 25 °C. Growth is the metal's atoms a nm² in the last cycle, and counts from 0.15. It's unlimited, as in chemical vapour deposition, if it's over 30 or if a dose of the precursor by itself still deposits over a quarter as much after 200 to 1,900 s of it, on the shared steps, which lack any traps or routes that this cycle's add. That deposit may then still be changing, by tenfold or more. What one reactant deposits otherwise is named at about that share, and etching is a net loss of the metal. Such rates assume an endless supply of gas. Self-limited growth needn't be saturated, since the cycle may clear the residues that stop a reactant by itself. A window is where growth is self-limited, the metal's share of the deposit is within 9 at.% of the film's, the precursor doesn't go on depositing with its residues, and no foreign solid is named. One is named only if it's favoured at the end of every dose (in unlimited growth, of the precursor's), among the elements and the incomplete set of compounds, nearly all binary, that were calculated. The face also has to hold over one atom a nm² of each of its foreign elements, even if only in whole ligands, so a solid may be favoured within a window too. Of several, the one that gains most for each of its atoms is named, though another may be more stable. Where the cycles swing, and no solid passes that test in all of them, one that passes it in over half of them is named. Wherever growth passed those tests as self-limited, up to five cycles were also run with the precursor's dose 100 times as long, and likewise with that of any co-reactant with Al or Zn. The precursor's part of a deposit is its metal, and that co-reactant's is all the rest. Unless that part was then under 4.5 atoms a nm², or under 7.5 times the usual growth, whole runs followed with the dose 10 and 100 times as long, and one that swings gives its mean. A rise from one length to the next is steep if each usual dose's length adds over 0.15 atoms a nm², and over a quarter of the usual growth. Growth doesn't count as self-limited where that part passes 45 atoms a nm² (80 for the precursor on a metal, with a co-reactant of Si or B, or with one of Al or Zn where the precursor alone deposits under 0.15) with or after a steep rise, even if it then levels off. Where the hundredfold dose gave under 45, but over 13.5 and over 22.5 times the usual growth, a dose 1,000 times as long was run too, which counts only if its own rise is steep. All those runs start from the clean face, which a longer dose can poison sooner, so a rise can be missed. The amounts are given up to 400 °C, and not for the further runs. All four functionals put every checked deposition from a halide, a carbonyl or RuO4 too far uphill, by about half of its enthalpy's mean size, so a lack of growth, or etching, may be false even where they agree.", "doubt": "At 450 to 650 °C in RPBE the deposit rises in step with the precursor's dose, though the precursor alone deposits almost nothing. That run has only the shared steps, and may crowd the precursor's own O, N or Si differently, so either result may be false. In the model all sites are alike, and each fragment and top has the best place that was found, so on this face every site can act as the step's edge, and the terraces have no paths of their own. As the precursor lands, a ligand already lets go of much of its hold on the metal, so its binding includes that, and its first barriers aren't those of the whole molecule. Whether a search finds such a form is partly chance, and can make similar precursors' binding differ by over 2 eV. The precursor's carbon has no sink in the model's main runs, so any that stays shuts the face, and limits the growth by assumption. A lack of deposition by the precursor alone, or a window's upper end, is therefore no sign that it's stable. In the other limit, if its carbon can also become graphite with no barrier, which may be too easy, the precursor alone first goes on depositing at 275 °C in rev-vdW-DF2. Only bare C atoms and chains become graphite, so any other fragments can jam the face, and delay that by over 100 K. Growth counts as self-limited at 175 °C in RPBE, though it's unlimited at a lower temperature. Only thresholds tell the two apart, so it may still rise in step with the dose. At 275 °C in RPBE the cycles don't settle, but swing, and their mean is given. Such swings need the model's uniform layer, and may not be real.", "rev-vdW-DF2": {"outcomes": {"50 to 300 °C": "no growth of Rh, with solid C favoured", "325 to 350 °C": "self-limited growth, with solid C favoured", "375 to 650 °C": "self-limited growth"}, "°C": [100, 150, 200, 250, 300, 350, 400], "Rh in a cycle": [0, 0, 0, 0, 0.14, 1.4, 1.9], "Rh from the precursor alone, with no sink for its carbon": [0, 0, 0, 0, 0, 0, 0], "Rh from the precursor alone, if its residues can form solids, and its carbon graphite, with no barrier": [0, 0, 0, 0.0068, 2.9, 3.6, 8.0], "C left in broken ligands by its first dose": [20, 20, 20, 19, 18, 18, 19], "at_300_°C_where_the_cycles_give_no_growth": {"left_on_each_nm2": {"CCHCHCHC*": 2.4, "CCHC*": 1.4, "O*": 0.91, "C2*": 0.3}, "most_limiting_step": "CCHC* → CHC* + C*, in the dose and purge of HCOOH. Its barrier on the bare face is 1.06 eV. Made ten times faster both ways, it raises the growth a few cycles later from 0.14 to 0.39, the most of 38 tried that pile up no residue. Over the last 20 of 200 more cycles the mean growth is 0.44 with that haste, and 0.14 without."}}, "r²SCAN+rVV10": {"outcomes": {"50 to 325 °C": "no growth of Rh, with solid C favoured", "350 to 375 °C": "self-limited growth, with solid C favoured", "400 to 650 °C": "self-limited growth"}, "°C": [100, 150, 200, 250, 300, 350, 400], "Rh in a cycle": [0, 0, 0, 0, 0.016, 0.37, 1.4], "Rh from the precursor alone, with no sink for its carbon": [0, 0, 0, 0, 0, 0, 0], "Rh from the precursor alone, if its residues can form solids, and its carbon graphite, with no barrier": [0, 0, 0.0069, 0, 3.1, 3.1, 4.5], "C left in broken ligands by its first dose": [20, 20, 20, 20, 20, 19, 19], "at_325_°C_where_the_cycles_give_no_growth": {"left_on_each_nm2": {"CCHCHCHC*": 2.4, "CCHC*": 1.1, "O*": 0.79, "C2*": 0.47}, "most_limiting_step": "H2* → H2(g), in the dose and purge of HCOOH. Its barrier on the bare face is 0.75 eV. Made ten times faster both ways, it raises the growth a few cycles later from 0.14 to 0.33, the most of 32 tried that pile up no residue. Over the last 20 of 200 more cycles the mean growth is 0.33 with that haste, and 0.14 without."}}, "optB88-vdW": {"outcomes": {"50 to 300 °C": "no growth of Rh, with solid C favoured", "325 °C": "self-limited growth, with solid C favoured", "350 to 650 °C": "self-limited growth"}, "°C": [100, 150, 200, 250, 300, 350, 400], "Rh in a cycle": [0, 0, 0.007, 0.0097, 0.06, 1.9, 3.4], "Rh from the precursor alone, with no sink for its carbon": [0, 0, 0, 0, 0, 0, 0], "Rh from the precursor alone, if its residues can form solids, and its carbon graphite, with no barrier": [0, 0, 0.015, 0.0076, 4.2, 5.7, 13], "C left in broken ligands by its first dose": [20, 20, 20, 20, 19, 19, 19], "at_300_°C_where_the_cycles_give_no_growth": {"left_on_each_nm2": {"CCHC*": 2.3, "CCHCHCHC*": 1.9, "O*": 1.3, "CCHCHCC*": 0.11}, "most_limiting_step": "H2* → H2(g), in the dose and purge of HCOOH. Its barrier on the bare face is 0.52 eV. Made ten times faster both ways, it raises the growth a few cycles later from 0.06 to 0.23, the most of 41 tried that pile up no residue. Over the last 20 of 200 more cycles the mean growth is 0.23 with that haste, and 0.06 without."}}, "RPBE": {"outcomes": {"50 °C": "unlimited growth", "75 °C": "unlimited growth, with solid C favoured", "100 to 150 °C": "no growth of Rh, with solid C favoured", "175 °C": "self-limited growth, with solid C favoured", "200 to 375 °C": "unlimited growth, with solid C favoured", "400 to 650 °C": "growth; the deposit rises steeply with a longer dose of Rh(EtCp)(chd), to several layers"}, "°C": [100, 150, 200, 250, 300, 350, 400], "Rh in a cycle": [0, 0, 1.2, 1.2, 2.1, 1.7, 1.7], "Rh from the precursor alone, with no sink for its carbon": [0.024, 0, 1.2, 0.98, 0.9, 0.81, 0.31], "Rh from the precursor alone, if its residues can form solids, and its carbon graphite, with no barrier": [2.1, 0.3, 0.85, 3.4, 7.5, 4.8, 3.2], "atoms a nm² in a cycle with longer doses of Rh(EtCp)(chd)": {"400 °C": {"times as long": [1, 10, 100], "Rh": [1.7, 9.4, 85]}}, "still_changing_in_the_last_cycle": "100 and 175 °C", "earlier_cycles_that_did_grow_where_the_last_doesn't,_if_ten_or_more": {"100 °C": 57}, "where_the_layer_swings_from_cycle_to_cycle_so_that_the_last_ones'_mean_is_given": "275 °C", "C left in broken ligands by its first dose": [13, 14, 12, 11, 8.2, 5.0, 4.7]}, "rev-vdW-DF2, if every adsorbate crowds every other": {"50 to 300 °C": "no growth of Rh, with solid C favoured", "325 to 650 °C": "self-limited growth"}}, "one_simulated_cycle": {"about": "Cycle 3 of rev-vdW-DF2's simulation at 400 °C, on each nm². Only the largest amounts are given.", "doses": [{"dose": "Rh(EtCp)(chd)", "gases_given_off_less_taken_up": {"H2(g)": 9.2, "Rh(EtCp)(chd)(g)": -1.9, "C6H6(g)": 0.62, "chd(g)": 0.17, "cyclo[C(CHCH3)CHCHCHCH](g)": 0.12, "CO(g)": 0.028}, "left_after_its_purge": {"CCHCHCC*": 3.3, "C*": 0.61, "CCHCC*": 0.26, "CCHC*": 0.17, "C2*": 0.13}}, {"dose": "HCOOH", "gases_given_off_less_taken_up": {"HCOOH(g)": -160000, "CO(g)": 110000, "H2O(g)": 110000, "H2(g)": 45000, "CO2(g)": 45000}, "left_after_its_purge": {"C*": 0.32}}]}, "simulated_window_up_to_400_°C": {"rev-vdW-DF2": "375 to 400 °C", "r²SCAN+rVV10": "400 °C", "optB88-vdW": "350 to 400 °C", "RPBE": "none", "agreement": "The functionals disagree on whether there is one.", "rev-vdW-DF2, if every adsorbate crowds every other": "325 to 400 °C", "what the precursor's own deposition leaves of each window if its carbon can also become graphite with no barrier": {"rev-vdW-DF2": "none", "r²SCAN+rVV10": "none", "optB88-vdW": "none"}, "caveat": "Within rev-vdW-DF2's window, a long dose of the precursor by itself favours solid C. It might go on decomposing on that solid, which the model can't show, so a real window may end far lower.", "solids_within_a_cycle": "At 400 °C rev-vdW-DF2 favours solid C after Rh(EtCp)(chd), by 0.69 eV an atom. The model keeps such atoms on top, for another dose to remove, so a real film may be less pure, or that solid.", "self-limited growth, without the window's other conditions": {"rev-vdW-DF2": "325 to 400 °C", "r²SCAN+rVV10": "350 to 400 °C", "optB88-vdW": "325 to 400 °C", "RPBE": "175 °C"}}}